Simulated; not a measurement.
{"formula": "Mg14MnVO16", "space_group": "Pmmm", "property": "refractive index and optical absorption", "method": {"name": "r²SCAN+U by independent particles, moved to HSE06's gap, without excitons, local fields, phonons or spin–orbit coupling", "program": "dft", "known_error": "We have no test on magnets, and in our tests on 54 other crystals with direct gaps over 1.2 eV, it missed the refractive index measured below the gap by 3% on average."}, "notes": ["In a magnet one shift for all transitions is crude, and those within an ion's own shell, which colour many such crystals, are missing.", "The onsets share the error of HSE06's gap. In our tests on 44 magnetic insulators of 3d metals, HSE06 missed the measured gap, mostly an edge of absorption, by 0.7 eV on average, and was usually too wide.", "The remaining notes are on the crystal's structure and ground state.", "In our tests on oxides, the gap in r²SCAN with a U missed measured ones by 0.5 eV on average, and was about as often too wide as too narrow.", "r²SCAN+U can choose the wrong magnetic order, or give one to a crystal that really has none."], "caution": "Some of these results are doubtful; see the notes after them.", "structure": {"cell": {"a": 4.233, "b": 8.463, "c": 8.469}, "sites": [["Mg", "1a", 0, 0, 0], ["Mg", "1c", 0, 0, 0.5], ["Mg", "2o", 0.5, 0.2479, 0], ["Mg", "2p", 0.5, 0.2491, 0.5], ["Mg", "2s", 0.5, 0, 0.2502], ["Mg", "2t", 0.5, 0.5, 0.2508], ["Mg", "4u", 0, 0.2485, 0.2504], ["Mn", "1e", 0, 0.5, 0], ["V", "1g", 0, 0.5, 0.5], ["O", "1b", 0.5, 0, 0], ["O", "1d", 0.5, 0, 0.5], ["O", "1f", 0.5, 0.5, 0], ["O", "1h", 0.5, 0.5, 0.5], ["O", "2m", 0, 0.2417, 0], ["O", "2n", 0, 0.2448, 0.5], ["O", "2q", 0, 0, 0.2508], ["O", "2r", 0, 0.5, 0.2517], ["O", "4v", 0.5, 0.2507, 0.25]], "relaxed_in": "r²SCAN+U (U = 1.7 eV on Mn and 1 eV on V)", "starting_structure": "a calculated one from the Materials Project"}, "values": {"refractive_index_at_long_wavelengths": 1.76, "electronic_permittivity": 3.1, "refractive_index_at_589_nm": 1.78, "refractive_index_at_589_nm_by_polarisation": {"along a": 1.79, "along b": 1.77, "along c": 1.8}, "birefringence_at_long_wavelengths": 0.022, "birefringence_at_589_nm": 0.028, "abbe_number": 46, "onset_of_direct_absorption_at_1_per_μm_eV": 4.17, "onset_above_band_gap_eV": 1.19, "onset_of_direct_absorption_at_10_per_μm_eV": 4.21, "direct_absorption_at_589_nm_per_μm": 0, "efficiency_of_an_ideal_solar_cell_0.5_μm_thick_by_direct_absorption_percent": 0.1}, "ground_state": {"method": "r²SCAN+U", "program": "dft", "energy_above_hull_meV_per_atom": 21, "magnetic_order": "antiferromagnetic"}, "notes_on_the_results": {"notes": ["Every transition is moved up by 0.68 eV, which makes the least direct gap 3.02 eV, as in HSE06. The band gap in HSE06 is 2.98 eV, and without phonons nothing is absorbed between the two. The calculated cell, of 64 atoms, is nearly 32 copies of a smaller one, whose bands it folds together, so the least direct gap here may be an indirect gap of that smaller cell.", "The transition across r²SCAN+U's least direct gap is forbidden or nearly so: its Kane energy 2|p|²/m is under 0.01 eV. No transition at that point up to 3.0 eV higher has a mean Kane energy of 1 eV.", "Direct absorption that is under 1 per μm, but can still matter in a thick piece, begins at the least direct gap of 3.02 eV.", "Some polarisation reaches 1 per μm at 4.16 eV, but from 4.41 to 4.87 eV none does, and only at 5.12 eV do they all. By axis, it is first reached at 4.88 eV along a, 5.12 eV along b and 4.16 eV along c. In between, the strongest absorption falls back to 0.40 per μm, at 4.53 eV.", "Up to 10 eV, the mean ε₂, smoothed by 0.1 eV, has peaks of 0.61 at 4.3 eV and 0.55 at 5.2 eV.", "Sunlight (AM1.5G) offers 2.0 mA/cm² above the band gap of 2.98 eV, of which a film 500 nm thick on a mirror, with no reflection at its front, absorbs 0.0. With only the radiative loss of a perfect absorber with that gap, a film's efficiency would be 0.1%.", "A weaker band lies below the main absorption, and the onset at 1 per μm may be either's.", "The remaining notes are on the crystal's structure and ground state.", "The lowest calculated mixture of competing phases rests on the fitted energy of Mn, with which that metal's compounds are usually off by 0.1 eV for each of its atoms, and seldom by over 0.3. Alloys and other metal-rich compounds of Mn are left out in r²SCAN+U, and one of them might lower the mixture."]}, "run_times": {"this_property": ["HSE06 single point with band energies (64 atoms, 8 k-points, bands at 4 k-points, spin-polarised): 59 s on 32 vCPUs (AMD EPYC).", "r²SCAN+U single point with independent-particle optics (64 atoms, 96 k-points, 48-point k-mesh for the optics, 434 bands, k·p interpolation between the k-points, spin-polarised): 3.5 min on 16 vCPUs (AMD EPYC).", "r²SCAN+U single point with independent-particle optics (64 atoms, 96 k-points, 1 k-point for the optics, 102 empty bands, spin-polarised): 74 s on 16 vCPUs (AMD EPYC).", "Together these used 1.8 vCPU-hours."]}}